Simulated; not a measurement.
{"formula": "Cs3AgSi4", "space_group": "Pmmn", "property": "relaxed structure and formation energy", "method": {"name": "r²SCAN", "program": "dft", "known_error": "On alloys and other crystals with few anions or none in our tests, it missed measured formation enthalpies by 0.05 eV per atom and volumes by 1.5% on average. Its competing phases and elements may have used any of our builds. Put on one zero, their energies agreed within 0.13 meV per atom in nine of ten, but about one magnetic run in fifty ended in another state."}, "notes": ["A learned potential took the relaxation's first steps, and DFT finished it. No distortion of lower symmetry was looked for, except any that an order of spins or orbitals brings, so the crystal may be unstable against one.", "The hull is built from a list of measured and predicted phases of these elements, in the same method. Most of those were relaxed by a learned potential and then loosely by DFT, which in a few left the potential's cell as it was.", "In our tests the cohesive energies of 22 transition metals missed by 0.4 eV per atom on average, and a compound carries its elements' errors in proportion.", "A label such as Cs1 counts that element's sites, in the structure's order.", "The formation energy is relative to bcc Cs, fcc Ag and diamond Si.", "Our list of phases has no other structure of this formula, so none was compared.", "In an intermetallic compound, boride, carbide or silicide of a transition metal, the gap in r²SCAN can be too wide as well as too narrow."], "values": {"formation_energy_eV_per_atom": -0.145, "energy_above_hull_meV_per_atom": 0, "cohesive_energy_eV_per_atom": 3.09, "band_gap_eV": 1.4, "gap_is_direct": false, "least_direct_gap_eV": 1.51, "density_g_per_cm3": 3.6, "volume_Å3_per_atom": 35.73, "magnetic_order": "none", "dimensions_of_bonding": 3, "is_polar": false, "nearest_neighbours_Å": {"Si–Si": 2.39, "Ag–Si": 2.58, "Cs–Ag": 3.61}, "neighbours": {"Cs1": "2 Ag at 3.70 Å, 8 Si (2 at 3.83, 2 at 3.87 and 4 at 4.09 Å) and 4 Cs (2 at 3.93 and 2 at 4.66 Å)", "Cs2": "1 Ag at 3.61 Å, 8 Si at 3.69 to 4.15 Å and 4 Cs (1 at 3.93, 2 at 4.09 and 1 at 4.66 Å)", "Ag": "4 Si (2 at 2.58 and 2 at 2.59 Å) and 4 Cs (2 at 3.61 and 2 at 3.70 Å)", "Si1": "3 Si (2 at 2.39 and 1 at 2.54 Å), 1 Ag at 2.58 Å and 6 Cs at 3.69 to 4.15 Å [1 more Ag at 4.05 Å]", "Si2": "3 Si (2 at 2.39 and 1 at 2.52 Å), 1 Ag at 2.59 Å and 6 Cs at 3.83 to 3.96 Å"}, "lowest_mixture_of_other_formulas": [{"formula": "CsSi", "space_group": "P-43n", "share_of_atoms": 0.75, "formation_energy_eV_per_atom": -0.167, "structure_is_from": "the Materials Project"}, {"formula": "Ag", "share_of_atoms": 0.125}, {"formula": "Si", "share_of_atoms": 0.125}], "energy_above_that_mixture_meV_per_atom": -19}, "structure": {"origin_choice": 2, "cell": {"a": 7.22, "b": 12.993, "c": 6.095}, "sites": [["Cs", "2a", 0.25, 0.25, 0.0684], ["Cs", "4e", 0.25, 0.0188, 0.6529], ["Ag", "2b", 0.25, 0.75, 0.7999], ["Si", "4e", 0.25, 0.6521, 0.1688], ["Si", "4f", 0.5756, 0.25, 0.5718]], "relaxed_in": "r²SCAN", "before_relaxation": {"source": "a guess, made by putting other elements into another crystal's structure, and relaxing or resizing it with learned potentials", "space_group": "Pmmn", "origin_choice": 2, "cell": {"a": 7.122, "b": 12.974, "c": 6.2}, "sites": [["Cs", "2a", 0.25, 0.25, 0.0715], ["Cs", "4e", 0.25, 0.0166, 0.6676], ["Ag", "2b", 0.25, 0.75, 0.8107], ["Si", "4e", 0.25, 0.6513, 0.1838], ["Si", "4f", 0.572, 0.25, 0.5662]]}}, "notes_on_the_results": {"notes": ["The relaxed crystal is itself among the listed phases, one built by analogy with a form of Cs₃AuGe₄.", "No moments survive from a start with parallel spins.", "The band gap is indirect, from a point near k = (0.27, 0, 0) to the zone-boundary point k = (0.5, 0.5, 0). The least direct gap lies at a point near k = (0.38, 0.46, 0). Here k is in the reciprocal axes of the conventional cell."]}, "run_times": {"relaxation_and_ground_state": ["The learned potential PET-MAD, first guess at the structure, which DFT may not use (16 atoms): 11 s on 4 vCPUs (Intel Xeon).", "r²SCAN single point (16 atoms, 18 k-points, spin-polarised): 19 s on 4 vCPUs (AMD EPYC).", "r²SCAN relaxation (16 atoms, 18 k-points, 7 steps): 36 s on 4 vCPUs (AMD EPYC).", "r²SCAN relaxation (16 atoms, 90 k-points, 2 steps): 36 s on 16 vCPUs (Intel Xeon).", "r²SCAN single point with band energies, 2 runs (16 atoms, 18 k-points): 7 s (bands at 30 k-points) and 13 s (bands at 50 k-points) on 16 vCPUs (AMD EPYC).", "r²SCAN single point with band energies, 2 runs (16 atoms, 18 k-points): 19 s (bands at 10 k-points) and 26 s (bands at 21 k-points) on 4 vCPUs (AMD EPYC).", "Together these used 22 vCPU-minutes."]}}